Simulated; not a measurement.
{"formula": "Cs2UBr2Cl4", "space_group": "I4/mmm", "property": "Bader charges", "method": {"name": "r²SCAN+U (U = 1 eV on uranium), with Bader's analysis of the density", "program": "our DFT code", "known_error": "In our tests on over 100 crystals, our DFT code's and VASP's mean charges of an element differed by 0.01 e in the median, and by about 0.3 e at most, in perchlorates, where our DFT code's match a calculation with all the electrons."}, "notes": ["A Bader charge is not an oxidation state: in a salt it's usually smaller, and in an alloy it also counts how the atoms share the space.", "Our own script averages the atoms' charges, and gives any maximum of the density on a bond between two like atoms of a non-metal or metalloid to those atoms.", "The values leave out spin–orbit coupling.", "The remaining notes are on the crystal's structure and ground state.", "The ground state's moments on uranium are the spins alone, without the orbital moments that spin–orbit coupling brings. The real moments on uranium, and their order, may be quite different, or they may vanish.", "In our tests on UO₂, CeO₂ and CeF₃, the gap in r²SCAN+U was about 1 to 3 eV too narrow (against the measured gaps in Chen and Kaltsoyannis, J. Phys. Chem. C 126, 11426, 2022; Lukens et al., Chemical Science, 2023; and Itoh et al., Journal of Luminescence, 2009).", "With spin–orbit coupling a gap in r²SCAN+U is usually too narrow, so it needn't be nearer the real one than the gap without.", "r²SCAN+U can choose the wrong magnetic order, or give one to a crystal that really has none."], "caution": "The crystal's structure or ground state is in some doubt; see the notes after the results.", "values": {"mean_charges_e": {"Cs": 0.89, "U": 2.36, "Br": -0.68, "Cl": -0.69}, "mean_basin_volumes_Å3": {"Cs": 40.3, "U": 19.0, "Br": 41.1, "Cl": 35.5}}, "structure": {"cell": {"a": 7.679, "c": 11.059}, "sites": [["Cs", "4d", 0, 0.5, 0.25], ["U", "2a", 0, 0, 0], ["Br", "4e", 0, 0, 0.2548], ["Cl", "8h", 0.2408, 0.2408, 0]], "relaxed_in": "r²SCAN+U (U = 1 eV on uranium)", "starting_structure": "a calculated one, made by putting other elements into a structure from the Materials Project or the Crystallography Open Database and relaxing it with the learned potential PET-OMat"}, "ground_state": {"method": "r²SCAN+U", "program": "our DFT code", "energy_above_hull_meV_per_atom": 3, "magnetic_order": "ferromagnetic", "kind_of_order_is_decided_in_this_method": false}, "notes_on_the_results": {"notes": ["The remaining notes are on the crystal's structure and ground state.", "The crystal's relaxation began in space group Fmmm with 9 atoms in the primitive cell, and ended within 0.03 Å of the higher symmetry of space group I4/mmm.", "The magnetic order is undecided, since the lowest states are too close to rank with confidence. The spins lie 7.7 Å or more apart and hardly couple, so they would be paramagnetic at all but the lowest temperatures."]}, "run_times": {"this_property": ["Our DFT code, r²SCAN+U single point with Bader charges (9 atoms, 128 k-points, spin-polarised): 61 s on 4 vCPUs (Intel Xeon)."]}}